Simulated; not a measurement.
{"title": "Selective deposition: a molecule's loss from a full layer of SiMe₃(NHSiMe₃) [hexamethyldisilazane] on bare Ru(0001), by H₂O [water]", "notation": "A star marks what is bound to the surface. Where an atom or a bond is called the face's, it may be the layer's.", "scope": "Only a few sorts of loss were searched, and “the by-product” is whatever leaves the layer. The co-reactant has to react within the layer. Any that splits elsewhere on the metal and diffuses in is left out. No other isomer of what leaves was searched.", "series": [{"series": "Selective deposition: a molecule's loss from a layer of SiMe₃(NHSiMe₃) [hexamethyldisilazane] on each surface, by H₂O [water]", "what_changes": "the surface"}, {"series": "Selective deposition: a molecule's loss from a layer of each inhibitor on bare Ru(0001), by H₂O [water]", "what_changes": "the inhibitor"}, {"series": "Selective deposition: a molecule's loss from a layer of SiMe₃(NHSiMe₃) [hexamethyldisilazane] on bare Ru(0001), by each co-reactant", "what_changes": "the co-reactant"}], "method": {"slab": "The slab was cut from the bulk crystal, with 4 atomic layers. The lowest 2 are held at the bulk's places. Its pattern was then repeated in a wider cell. It carries a layer of Si₂C₆H₁₈N from SiMe₃(NHSiMe₃), held by C–Ru and N–Ru bonds (SiMe₃(NHSiMe₃) → Si₂C₆H₁₈N* + ½ H₂), with 3 in the cell, or 1.9 per nm². Learned potentials proposed that packing, and it's full by our own criterion. For each sort of loss up to three molecules were tried, from the half that the potential finds better held (or the nearest pairs, for a disulfide), and the easiest is given. A weaker one may go sooner, and the last ones later. For this record DFT relaxed all but the 50 held atoms of the slab's 181 (Ru₁₀₀Si₆C₁₈H₅₄N₃), in a periodic cell of 13.49 by 13.49 Å at 120° (1.57 nm²) that is 30 Å high.", "dft": "Plane-wave PAW DFT, with a cutoff of 540 eV (around which the plane waves fade out), a 2×2 mesh of k-points shifted from Γ by 0.5 and 0.5 of a step, Gaussian smearing of 0.2 eV and a dipole correction. Each gas is one molecule in a box, at the same cutoff. Structures were converged on r²SCAN+rVV10's own forces, to 0.03 eV/Å unless a doubt says otherwise, by our optimiser, in which a learned potential only chooses the next point. Each energy is then a single point with a search for lower electronic states, magnetic ones included. The values in optB88-vdW, rev-vdW-DF2 and RPBE are such single points on r²SCAN+rVV10's structures, and not those methods' own minima or saddles. RPBE has no dispersion term, so can put a state that dispersion binds, as it does a large adsorbed molecule, far too high.", "search_for_poses": "The bound state is the lowest unreacted one that the searches for reactions met, so only places near the reacting sites were tried.", "search_for_reactions": "The sorts of reaction were chosen by rule, from the molecule's groups and the face's sites. Each was searched with the potential PET-MAD (PET-MAD-S 1.6, learned from r²SCAN without spin), with D3(BJ) added, from many docked starts at a few sites of each kind, by climbing from half-made bonds and by driving them. DFT followed the likeliest paths of the likeliest sorts, going by their tops and by how firmly their products are held. A product is its own path's, and a lower one may lie at another site. A saddle has a negative curvature in DFT, and was followed down on both sides. No barrier was searched for between the gas, the bound state and a path's own start. A lower path, or another reaction altogether, may exist.", "warnings": "The optimiser's points go through the program's interface for dynamics, which can warn of a trajectory's energy whenever the search jumps to an unrelated structure. A real change of electronic state at a given structure shows against its single point, and is then listed as a doubt.", "states": "All of these are r²SCAN+rVV10's, unless a key names another method. An atom's number is its place in the cell, and a bonded neighbour is any atom within about 1.3 times the sum of the covalent radii, which at a saddle can be a mere contact. Energies count from the surface before the step, with any arriving gas far away. An imaginary wavenumber is from DFT's curvature along a direction that the optimiser's model gave, so its size is a lower limit. Where a molecule has no bound empty level, its LUMO is a state of its box. A d band's centre is taken from 10 eV below the Fermi level to 5 eV above. The dipole is the whole cell's, and is positive where its positive end is on top. Lists of vibrations hold the other atoms still, and so can give a smaller imaginary one. Positions are those of the molecule and the atoms that hold it, with the vacuum along +z."}, "known_errors": ["This method's transition states missed our check against measurements: r²SCAN+rVV10 put 18 of 19, mostly of small molecules on silicon and metals, lower against the gas than experiments do, and was off by 0.38 eV on average (76% of their mean size, or 3.7 decades in a rate at 250 °C), and rev-vdW-DF2 by 0.30 eV (59%). A second check judged r²SCAN+rVV10's mean errors by pass marks that we fixed beforehand. Its measurements are mostly of small molecules, and its desorptions mostly of weakly bound ones, near 200 K. The 55 free-energy barriers to desorption from metals were 22% off, mostly too high, which passes, but is no better than guessing one value for all (rev-vdW-DF2 was 30% off, mostly too low, and misses). Without Au and Ag r²SCAN+rVV10's error is 32%, which would miss. The 31 on bare oxides and graphite were 18% off, which passes (rev-vdW-DF2 was 29% off, and misses). The 20 prefactors of desorption were 1.5 decades off, mostly too high, which only just passes, but is no better than guessing one value for all. The 16 free-energy barriers to a first reaction on metals were 26% off, mostly too low, which misses (rev-vdW-DF2 was 26% off, mostly too low, and misses). The 14 free-energy barriers to a layer's decomposition on metals were 51% off, mostly too high, which misses, and is no better than guessing one value for all (rev-vdW-DF2 was 50% off, and misses). The worst was four times too high, in a perfect layer that left its fragments no free site, and 3 more layers gave no value. The 10 chances that a precursor reacts at a collision were 4.2 decades off, too high in 8, which misses, and is no better than guessing one value for all (rev-vdW-DF2 was 4.0 decades off, too high in 8, and misses). About half of those references are our estimates from the dose that saturates a face, whereas the calculation is for its best site. The 12 chances that H₂ or CH₄ reacts at a collision with a metal were 1.6 decades off, too high in 12, which passes (rev-vdW-DF2 was 1.0 decades off, too high in 10, and passes). The 43 full layers' densities were 27% off, which misses. On metals the outcome was right for 42 of 43 molecules that react on heating, and 18 of 27 that leave whole, which misses. Another 5 of its slowest cases hadn't ended. No rate was checked for a precursor of Mo, Ru or Hf, on a native oxide, or for any precursor on a layer.", "Outside the rates, energies are electronic ones, extrapolated to no smearing, with no zero-point, thermal or entropy terms and no spin–orbit coupling. They hold for this slab and coverage, and the slab's size wasn't varied for this case.", "The layer is one small, perfect patch, and its neighbours' rearranging adds noise to every energy. A molecule beside a gap, a step or an earlier loss may go much sooner. One that has made further bonds to the face or to its neighbours, which this layer leaves out, may go much later.", "These are calculated steps on ideal slabs, and no forecast of whether or where a film grows, even where the methods agree. A rule that we built on such steps called 22 of 50 published cases of selective deposition rightly (44%), where always saying “no selectivity” gets 25."], "doubts": ["Some of these results are doubtful; see the notes after them."], "binding": {"value": {"quantity": "adsorption energy, which is negative where it binds. With its sign turned it's the barrier to desorption, if none lies in the way of adsorption", "eV": {"r²SCAN+rVV10": -0.56, "optB88-vdW": -0.49, "rev-vdW-DF2": -0.47, "RPBE": -0.05}, "agreement": "The slab's 3 methods with dispersion agree on the sign, and span 0.09 eV, or 16% of r²SCAN+rVV10's value. RPBE, without dispersion, has the same sign as r²SCAN+rVV10."}, "held_by": "1 bond between its O and the face's Ru and 1 hydrogen bond between its H and the face's N", "shortest_distances_Å": {"its O to the face's Ru": 2.23, "its H to the face's N": 1.71}, "its_most_stretched_bond": "O–H, by 5%", "states": {"the surface alone": {"bonded_neighbours_Å": {"Ru82": "9 Ru at 2.55 to 2.72", "N144": "H154 1.02, Si128 1.72, Si141 1.73"}, "bader_charges_e": {"Ru82": -0.08, "N144": -2.02}, "work_function_eV": 3.65, "d_band_centres_from_the_fermi_level_eV": {"Ru82": -1.69}, "dipole_e_Å": 1.32}, "the free molecule": {"bonded_neighbours_Å": {"O182": "H183 0.96, H184 0.96", "H184": "O182 0.96"}, "bader_charges_e": {"O182": -1.13, "H184": 0.57}, "homo_lumo_gap_eV": {"r²SCAN+rVV10": 7.22}}, "the bound molecule": {"bonded_neighbours_Å": {"Ru82": "O182 2.23, 9 Ru at 2.59 to 2.74", "N144": "H154 1.02, Si128 1.76, Si141 1.76", "O182": "H183 0.97, H184 1.01, Ru82 2.23", "H184": "O182 1.01"}, "bader_charges_e": {"Ru82": 0.13, "N144": -1.95, "O182": -1.2, "H184": 0.62, "sum over the atoms from the gas": -0.02}, "work_function_eV": 3.41, "dipole_e_Å": 1.54}}, "vibrations": {"method": "r²SCAN+rVV10, harmonic, with imaginary wavenumbers written as negative", "moving_atoms": "H3NO", "zero_point_energy_less_the_reactants_eV": 0.11, "wavenumbers_per_cm": [3626, 3400, 2895, 1633, 1150, 992, 776, 673, 597, 543, 462, 366, 300, 202, 151]}, "positions_Å": "Ru82 1.32 14.79 12.34; Si128 -2.08 14.88 15.66; Si141 0.21 15.90 17.56; N144 -0.57 15.72 15.99; H154 -0.55 16.59 15.45; O182 1.54 14.81 14.56; H183 2.11 15.60 14.61; H184 0.69 15.08 15.03"}, "reactions": [{"sort": "the group's replacement by the co-reactant", "equation": "C₆H₁₈NSi₂* + H₂O → SiMe₃(NHSiMe₃) + OH*", "reacting_bonds": {"where_the_path's_search_began": "at a Ru atom bonded to nine Ru, for the second molecule that was tried", "bonds_to_form": ["H183–C102"], "bonds_to_break": ["O182–H183"], "pairs_that_the_search_drew_together": ["O182–Ru82"], "bonds_free_to_break_or_stay": ["C102–Ru76", "C102–Ru77", "C102–Ru81", "N117–Ru97"]}, "outcome": "Two saddles were found on the path.", "values": [{"quantity": "barrier, from the bound molecule to the highest saddle", "eV": {"r²SCAN+rVV10": 0.81, "optB88-vdW": 0.85, "rev-vdW-DF2": 0.88, "RPBE": 1.27}, "agreement": "The slab's 3 methods with dispersion span 0.07 eV, or 9% of r²SCAN+rVV10's value."}, {"quantity": "energy of the highest saddle, from the reactants apart", "eV": {"r²SCAN+rVV10": 0.25, "optB88-vdW": 0.36, "rev-vdW-DF2": 0.42, "RPBE": 1.22}, "agreement": "The slab's 3 methods with dispersion agree on the sign, and span 0.17 eV, or 68% of r²SCAN+rVV10's value. RPBE, without dispersion, has the same sign as r²SCAN+rVV10."}, {"quantity": "largest rise to a saddle on the path itself, between the two states that give it in r²SCAN+rVV10", "definition": "The energy of saddle 2 less that of intermediate 2. It's the path's largest rise from a minimum to a later saddle.", "eV": {"r²SCAN+rVV10": 1.22, "optB88-vdW": 1.04, "rev-vdW-DF2": 1.12, "RPBE": 0.91}, "agreement": "The slab's 3 methods with dispersion span 0.18 eV, or 15% of r²SCAN+rVV10's value."}, {"quantity": "reaction energy with all the products on the surface, from the reactants apart", "eV": {"r²SCAN+rVV10": -0.23, "optB88-vdW": -0.34, "rev-vdW-DF2": -0.13, "RPBE": 0.0}, "agreement": "The slab's 3 methods with dispersion agree on the sign, and span 0.21 eV, or 91% of r²SCAN+rVV10's value."}, {"quantity": "reaction energy with the by-product in the gas, from the reactants apart", "eV": {"r²SCAN+rVV10": 0.75, "optB88-vdW": 0.74, "rev-vdW-DF2": 0.63, "RPBE": -1.25}, "agreement": "The slab's 3 methods with dispersion agree on the sign, and span 0.12 eV, or 16% of r²SCAN+rVV10's value. RPBE, without dispersion, has the opposite sign to r²SCAN+rVV10."}, {"quantity": "desorption energy of the by-product, which includes the surface's relaxation afterwards, with no barrier searched for", "eV": {"r²SCAN+rVV10": 0.98, "optB88-vdW": 1.08, "rev-vdW-DF2": 0.75, "RPBE": -1.25}, "agreement": "The slab's 3 methods with dispersion agree on the sign, and span 0.33 eV, or 34% of r²SCAN+rVV10's value. RPBE, without dispersion, has the opposite sign to r²SCAN+rVV10."}], "notes": ["Where two minima follow each other on the path, the saddle between them wasn't located. They can differ in conformation or in bonding."], "states": [{"state": "the path's start", "is": "a minimum", "energy_eV": -0.46, "lengths_Å": {"H183–C102": 2.85, "O182–H183": 0.97, "O182–Ru82": 2.22, "C102–Ru76": 2.31, "C102–Ru77": 2.15, "C102–Ru81": 2.48, "N117–Ru97": 2.43}}, {"state": "saddle 1", "is": "a saddle", "energy_eV": 0.25, "lengths_Å": {"H183–C102": 2.71, "O182–H183": 1.41, "O182–Ru82": 2.11, "C102–Ru76": 2.28, "C102–Ru77": 2.14, "C102–Ru81": 2.49, "N117–Ru97": 2.39}, "angles_deg": {"O182–H183–C102": 82, "Ru76–C102–H183": 121, "Ru77–C102–H183": 47, "Ru81–C102–H183": 82}, "imaginary_wavenumber_per_cm": 1225, "bonded_neighbours_Å": {"Ru76": "H104 1.94, C102 2.28, 9 Ru at 2.58 to 2.74", "Ru77": "H183 2.01, C102 2.14, 9 Ru at 2.59 to 2.76, Si101 3.01", "Ru81": "C102 2.49, 9 Ru at 2.57 to 2.72", "Ru82": "H183 2.00, O182 2.11, 9 Ru at 2.59 to 2.76", "Ru97": "N117 2.39, 9 Ru at 2.62 to 2.74", "C102": "H103 1.11, H104 1.16, Si101 1.90, Ru77 2.14, Ru76 2.28, Ru81 2.49", "N117": "H127 1.02, Si114 1.78, Si101 1.80, Ru97 2.39", "O182": "H184 0.98, Ru82 2.11", "H183": "Ru78 1.97, Ru82 2.00, Ru77 2.01"}, "bader_charges_e": {"Ru76": 0.05, "Ru77": 0.11, "Ru81": 0.05, "Ru82": 0.22, "Ru97": 0.1, "C102": -1.05, "N117": -1.89, "O182": -1.11, "H183": 0.11}, "work_function_eV": 3.62, "dipole_e_Å": 1.35, "other_bonds_since_the_reactants": "Ru78–H183 formed"}, {"state": "intermediate 1", "is": "a minimum", "energy_eV": -0.76, "lengths_Å": {"H183–C102": 2.77, "O182–H183": 2.89, "O182–Ru82": 2.13, "C102–Ru76": 2.31, "C102–Ru77": 2.15, "C102–Ru81": 2.53, "N117–Ru97": 2.45}, "other_bonds_since_the_reactants": "Ru77–H183, Ru78–H183, Ru82–H183 and Ru86–O182 formed"}, {"state": "intermediate 2", "is": "a minimum", "energy_eV": -0.98, "lengths_Å": {"H183–C102": 2.77, "O182–H183": 3.0, "O182–Ru82": 2.2, "C102–Ru76": 2.33, "C102–Ru77": 2.15, "C102–Ru81": 2.56, "N117–Ru97": 2.45}, "bonded_neighbours_Å": {"Ru76": "H104 1.95, C102 2.33, 9 Ru at 2.58 to 2.73", "Ru77": "H183 1.88, C102 2.15, 9 Ru at 2.61 to 2.79", "Ru81": "9 Ru at 2.54 to 2.73", "Ru82": "H183 1.86, O182 2.20, 9 Ru at 2.60 to 2.79", "Ru97": "N117 2.45, 9 Ru at 2.62 to 2.75", "C102": "H103 1.11, H104 1.15, Si101 1.88, Ru77 2.15, Ru76 2.33", "N117": "H127 1.03, Si114 1.78, Si101 1.78, Ru97 2.45", "O182": "H184 0.97, Ru86 2.13, Ru82 2.20", "H183": "Ru78 1.86, Ru82 1.86, Ru77 1.88"}, "bader_charges_e": {"Ru76": 0.05, "Ru77": 0.15, "Ru81": 0.07, "Ru82": 0.2, "Ru97": 0.08, "C102": -1.05, "N117": -1.91, "O182": -1.12, "H183": -0.27}, "work_function_eV": 3.39, "dipole_e_Å": 1.54, "other_bonds_since_the_reactants": "Ru77–H183, Ru78–H183, Ru82–H183 and Ru86–O182 formed"}, {"state": "saddle 2", "is": "a saddle", "energy_eV": 0.24, "lengths_Å": {"H183–C102": 1.45, "O182–H183": 2.83, "O182–Ru82": 2.19, "C102–Ru76": 3.54, "C102–Ru77": 2.27, "C102–Ru81": 3.31, "N117–Ru97": 2.49}, "angles_deg": {"O182–H183–C102": 94, "Ru76–C102–H183": 94, "Ru77–C102–H183": 48, "Ru81–C102–H183": 68}, "imaginary_wavenumber_per_cm": 920, "bonded_neighbours_Å": {"Ru76": "9 Ru at 2.54 to 2.73", "Ru77": "H183 1.70, C102 2.27, 9 Ru at 2.61 to 2.76", "Ru81": "9 Ru at 2.52 to 2.75", "Ru82": "O182 2.19, 9 Ru at 2.58 to 2.76", "Ru97": "N117 2.49, 9 Ru at 2.63 to 2.73", "C102": "H104 1.10, H103 1.10, Si101 1.85, Ru77 2.27", "N117": "H127 1.03, Si101 1.78, Si114 1.78, Ru97 2.49", "O182": "H184 0.97, Ru86 2.14, Ru82 2.19", "H183": "Ru77 1.70"}, "bader_charges_e": {"Ru76": -0.05, "Ru77": 0.08, "Ru81": 0.01, "Ru82": 0.15, "Ru97": 0.06, "C102": -0.95, "N117": -1.92, "O182": -1.13, "H183": -0.01}, "work_function_eV": 3.39, "dipole_e_Å": 1.54, "other_bonds_since_the_reactants": "Ru86–O182 formed, and Ru76–H104 parted"}, {"state": "the path's end", "is": "a minimum", "energy_eV": -0.23, "lengths_Å": {"H183–C102": 1.12, "O182–H183": 4.14, "O182–Ru82": 2.19, "C102–Ru76": 3.84, "C102–Ru77": 2.78, "C102–Ru81": 3.9, "N117–Ru97": 3.75}, "bonded_neighbours_Å": {"Ru76": "9 Ru at 2.55 to 2.71", "Ru77": "H183 2.01, 9 Ru at 2.59 to 2.73", "Ru81": "9 Ru at 2.53 to 2.72", "Ru82": "O182 2.19, 9 Ru at 2.59 to 2.73", "Ru97": "9 Ru at 2.56 to 2.70", "C102": "H103 1.09, H104 1.09, H183 1.12, Si101 1.89", "N117": "H127 1.02, Si101 1.72, Si114 1.74", "O182": "H184 0.97, Ru86 2.15, Ru82 2.19", "H183": "C102 1.12, Ru77 2.01"}, "bader_charges_e": {"Ru76": -0.07, "Ru77": 0.0, "Ru81": 0.0, "Ru82": 0.12, "Ru97": -0.07, "C102": -0.74, "N117": -2.0, "O182": -1.14, "H183": -0.03}, "work_function_eV": 3.61, "dipole_e_Å": 1.34, "other_bonds_since_the_reactants": "Ru77–H183, Ru86–O182 and Ru90–N171 formed, and Ru76–H104 and Ru77–Si101 parted"}, {"state": "the surface after the step", "is": "a minimum", "lengths_Å": {"O182–Ru82": 2.18}, "bonded_neighbours_Å": {"Ru76": "9 Ru at 2.55 to 2.70", "Ru77": "9 Ru at 2.56 to 2.72", "Ru81": "9 Ru at 2.53 to 2.73", "Ru82": "O182 2.18, 9 Ru at 2.59 to 2.75", "Ru97": "9 Ru at 2.57 to 2.71", "O182": "H184 0.97, Ru86 2.14, Ru82 2.18"}, "bader_charges_e": {"Ru76": -0.07, "Ru77": -0.05, "Ru81": 0.01, "Ru82": 0.12, "Ru97": -0.07, "O182": -1.14}, "work_function_eV": 3.74, "dipole_e_Å": 1.24, "other_bonds_since_the_reactants": "Ru86–O182 and Ru90–N171 formed"}, {"state": "the leaving gas", "is": "a molecule of Si₂C₆H₁₉N", "lengths_Å": {"H183–C102": 1.09}, "bonded_neighbours_Å": {"C102": "H183 1.09, H104 1.09, H103 1.09, Si101 1.87", "N117": "H127 1.01, Si114 1.73, Si101 1.73", "H183": "C102 1.09"}, "bader_charges_e": {"C102": -0.73, "N117": -1.99, "H183": 0.0}, "homo_lumo_gap_eV": {"r²SCAN+rVV10": 5.46}}], "vibrations_at_its_top": {"method": "r²SCAN+rVV10, harmonic, with imaginary wavenumbers written as negative", "moving_atoms": "C6H21N2OSi2", "zero_point_energy_less_the_reactants_eV": -0.09, "wavenumbers_per_cm": [3427, 3391, 3362, 3127, 3125, 3119, 3099, 3090, 3082, 3078, 3055, 3029, 3025, 3015, 3012, 2948, 2945, 2823, 2743, 2389, 1467, 1454, 1451, 1442, 1441, 1432, 1429, 1415, 1403, 1386, 1283, 1276, 1268, 1261, 1252, 1222, 1148, 1145, 1024, 978, 966, 906, 872, 871, 842, 841, 819, 813, 805, 805, 777, 757, 749, 735, 709, 703, 699, 682, 667, 648, 640, 625, 601, 555, 551, 527, 443, 429, 405, 401, 361, 331, 322, 302, 289, 270, 240, 233, 218, 217, 210, 201, 198, 189, 179, 176, 154, 121, 118, 104, 83, 78, 69, 64, 42, -1227]}, "positions_Å": {"saddle 1": "Ru76 12.14 0.79 12.31; Ru77 9.45 0.75 12.35; Ru78 6.72 0.76 12.30; Ru81 10.80 3.11 12.32; Ru82 8.08 3.15 12.33; Ru97 10.80 -1.59 12.40; Si101 9.94 0.06 15.24; C102 10.70 1.28 14.00; H103 10.61 2.32 14.42; H104 11.79 0.98 14.21; C105 8.14 -0.38 15.53; H106 7.70 -1.01 14.74; H107 7.52 0.51 15.62; H108 8.10 -0.93 16.47; C109 10.46 0.75 16.91; H110 11.54 0.86 17.04; H111 10.05 0.19 17.75; H112 10.04 1.76 16.95; C113 12.21 -3.99 15.27; Si114 11.91 -2.25 15.85; C115 13.45 -1.19 15.82; C116 11.26 -2.42 17.60; N117 10.68 -1.52 14.79; H118 12.80 -4.55 16.00; H119 12.83 -4.03 14.35; H120 11.27 -4.53 15.11; H121 13.98 -1.28 14.86; H122 13.23 -0.13 15.97; H123 14.13 -1.51 16.61; H124 11.82 -3.20 18.11; H125 10.21 -2.73 17.60; H126 11.34 -1.51 18.19; H127 9.91 -2.19 14.74; O182 8.20 2.66 14.39; H183 8.04 1.55 13.54; H184 7.38 2.97 14.82", "the surface after the step": "Ru76 12.13 0.75 12.29; Ru77 9.44 0.76 12.31; Ru81 10.79 3.08 12.27; Ru82 8.13 3.14 12.32; Ru86 9.40 5.43 12.29; Ru97 10.78 -1.55 12.31; O182 8.96 4.24 14.01; H184 8.22 4.47 14.60"}}], "rates": {"about": "Rates are by transition-state theory, from each named method's energies on r²SCAN+rVV10's structures, with a value for each temperature. The spread is the range of the methods' logarithms. rev-vdW-DF2 and optB88-vdW are close kin, so their agreement shows little. Gases are ideal, with their translation, rigid rotation, symmetry number and spin. Calculated vibrations are r²SCAN+rVV10's harmonic ones, of the whole molecule and of the surface's light atoms that it engages. A small imaginary one counts as real, and any under 50 cm⁻¹ is raised to that. Every site is taken to cover 0.2 nm², to match the calculated one, to ignore its neighbours and to trap each molecule that strikes it while it's empty. Desorption follows from that by detailed balance. “At once” marks a constant over kT/h, about 10¹³ s⁻¹, where this theory fails and no spread is given. A reaction's rate is how fast an unreacted site is converted for good, if that were its only reaction. A layer's group that leaves as a molecule counts as lost only once it's in the gas. The rate includes the wait for a molecule, so it can't exceed the collisions, and methods that all reach that limit may still differ on the barrier. Tunnelling, other conformers and a weakly bound molecule's free gliding are left out, so the spread isn't the whole error. These are single steps on an ideal face, and not rates of growth.", "celsius": [150, 250, 350, 450], "gas_pressure_Pa": 10, "log10_collisions_with_a_site_per_second": [4.8, 4.7, 4.7, 4.7], "the_whole_molecule": {"vibrations": "calculated", "entropy_of_adsorption_J_per_mol_K_at_250_C_and_1_bar": -159, "desorption": {"log10_prefactor_per_second_at_250_C": 16.8, "arrhenius_activation_energy_eV_at_250_C": {"r²SCAN+rVV10": 0.47, "optB88-vdW": 0.4}, "log10_rate_constant_per_second": {"r²SCAN+rVV10": [11.3, 12.3, 13.0, "at once"], "rev-vdW-DF2": [12.3, "at once", "at once", "at once"], "optB88-vdW": [12.0, 12.9, "at once", "at once"], "spread": [1.0, null, null, null]}}, "log10_share_of_sites_taken_if_it_did_not_react": {"r²SCAN+rVV10": [-6.5, -7.6, -8.3, -8.9], "rev-vdW-DF2": [-7.6, -8.5, -9.1, -9.5], "optB88-vdW": [-7.2, -8.2, -8.8, -9.3], "spread": [1.1, 0.9, 0.8, 0.6]}}, "reactions": [{"equation": "C₆H₁₈NSi₂* + H₂O → SiMe₃(NHSiMe₃) + OH*", "note": "Its path passes through a minimum at -0.98 eV in r²SCAN+rVV10, and its rate includes the wait there, with another state's vibrations standing in for that minimum's.", "vibrations": "calculated", "over_its_transition_state_from_the_bound_molecule": {"log10_prefactor_per_second_at_250_C": 13.4, "arrhenius_activation_energy_eV_at_250_C": {"r²SCAN+rVV10": 0.66, "rev-vdW-DF2": 0.73, "optB88-vdW": 0.7}, "log10_rate_constant_per_second": {"r²SCAN+rVV10": [5.6, 7.1, 8.1, 8.9], "rev-vdW-DF2": [4.8, 6.4, 7.6, 8.4], "optB88-vdW": [5.1, 6.7, 7.8, 8.6], "spread": [0.8, 0.7, 0.5, 0.5]}}, "log10_reverse_rate_constant_per_second": {"r²SCAN+rVV10": [6.6, 7.2, 7.6, 7.9], "rev-vdW-DF2": [5.9, 6.6, 7.1, 7.5], "optB88-vdW": [4.1, 5.2, 5.9, 6.4], "spread": [2.5, 2.0, 1.7, 1.5]}, "desorption_of_its_by_product": {"log10_prefactor_per_second_at_250_C": 17.5, "arrhenius_activation_energy_eV_at_250_C": {"r²SCAN+rVV10": 0.94, "rev-vdW-DF2": 0.71, "optB88-vdW": 1.04}, "log10_rate_constant_per_second": {"r²SCAN+rVV10": [6.2, 8.4, 9.8, 10.9], "rev-vdW-DF2": [8.9, 10.6, 11.7, 12.4], "optB88-vdW": [5.0, 7.4, 9.0, 10.1], "spread": [3.9, 3.2, 2.7, 2.3]}}, "log10_chance_that_a_colliding_molecule_reacts_before_it_leaves": {"r²SCAN+rVV10": [-6.2, -5.2, -4.9, -4.6], "rev-vdW-DF2": [-7.6, -6.8, -6.2, -5.8], "optB88-vdW": [-6.9, -6.2, -5.7, -5.4], "spread": [1.4, 1.6, 1.3, 1.2]}, "log10_rate_per_site_per_second": {"r²SCAN+rVV10": [-2.7, -0.5, -0.2, 0.0], "rev-vdW-DF2": [-2.8, -2.1, -1.5, -1.1], "optB88-vdW": [-2.1, -1.5, -1.0, -0.7], "spread": [0.7, 1.6, 1.3, 1.1]}}]}, "notes_on_the_results": {"doubts": ["The layer is crowded, in that its weakest molecule gains 0.3 eV less than a lone one in r²SCAN+rVV10. Any one molecule's loss can relieve that, so a fast loss may only thin the layer."]}, "run_times": ["r²SCAN+rVV10 relaxation, with the learned potential PET-MAD choosing the steps, 7 runs (156 to 184 atoms): 332 to 919 s each on 16 vCPUs (AMD EPYC, Intel Xeon).", "r²SCAN+rVV10 single point, with a search for lower electronic states, 13 runs (156 to 184 atoms): 1,906 to 8,010 s each on 16 vCPUs (AMD EPYC, Intel Xeon).", "r²SCAN+rVV10 relaxation of a molecule in the DFT code, with the learned potential PET-MAD choosing the steps, 2 runs (3 to 28 atoms): 14 to 112 s each on 8 vCPUs (AMD EPYC, Intel Xeon).", "r²SCAN+rVV10 single point of a molecule in the DFT code, with a search for lower electronic states, 2 runs (3 to 28 atoms): 15 to 145 s each on 8 vCPUs (AMD EPYC, Intel Xeon).", "search for the step's paths with the learned potential PET-MAD and D3(BJ) (184 atoms): 8,117 s on 32 vCPUs (AMD EPYC).", "r²SCAN+rVV10 search for saddles and their ends in the DFT code, with the learned potential PET-MAD choosing the steps (184 atoms): 9,288 s on 16 vCPUs (AMD EPYC).", "anneals by molecular dynamics, and relaxations with a learned potential, and not DFT (156 atoms): 65 s on one shared H100.", "rev-vdW-DF2 single point of a molecule in the DFT code, with a search for lower electronic states, 2 runs (3 to 28 atoms): 9 to 25 s each on 8 vCPUs (AMD EPYC).", "optB88-vdW single point of a molecule in the DFT code, with a search for lower electronic states, 2 runs (3 to 28 atoms): 16 to 32 s each on 8 vCPUs (AMD EPYC).", "RPBE single point of a molecule in the DFT code, with a search for lower electronic states, 2 runs (3 to 28 atoms): 6 to 19 s each on 8 vCPUs (AMD EPYC).", "rev-vdW-DF2 single point, with a search for lower electronic states (181 atoms): 3,358 s on 16 vCPUs (Intel Xeon).", "optB88-vdW single point, with a search for lower electronic states (181 atoms): 3,150 s on 16 vCPUs (Intel Xeon).", "RPBE single point, with a search for lower electronic states (181 atoms): 3,801 s on 16 vCPUs (Intel Xeon).", "rev-vdW-DF2 single points on 6 structures in the DFT code, with a search for lower electronic states (184 atoms): 18,192 s on 16 vCPUs (Intel Xeon).", "optB88-vdW single points on 6 structures in the DFT code, with a search for lower electronic states (184 atoms): 6,760 s on 16 vCPUs (AMD EPYC).", "RPBE single points on 6 structures in the DFT code, with a search for lower electronic states (184 atoms): 7,707 s on 16 vCPUs (Intel Xeon).", "r²SCAN+rVV10 force constants by finite differences in the DFT code, 17 runs (156 to 184 atoms): 929 to 18,241 s each on 16 vCPUs (AMD EPYC, Intel Xeon).", "r²SCAN+rVV10 force constants by finite differences in the DFT code, 2 runs (3 to 28 atoms): 57 to 5,009 s each on 8 vCPUs (AMD EPYC, Intel Xeon)."]}